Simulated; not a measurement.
{"formula": "Y2Ge2O7", "space_group": "P4_32_12", "property": "band gap under pressure", "method": {"name": "r²SCAN, from cells of slightly less and more volume with the shape and atoms relaxed, at 0 K", "program": "dft", "known_error": "In our tests of r²SCAN on nine mostly stiff crystals without moments, the gap's dE/d ln V was on average 1.0 eV from the measured one and its dE/dP 7 meV per GPa, though a soft crystal's error per GPa can be many times that."}, "notes": ["The remaining notes are on the crystal's structure and ground state.", "A real form can lie above another if it is made at high pressure or temperature. DFT can also misrank two forms, as r²SCAN puts rutile above anatase, and hcp Co above bcc.", "The gap in r²SCAN is typically 20 to 30% too narrow, by our tests."], "values": {"gap_slope_with_pressure_meV_per_GPa": 37.6, "gap_slope_with_log_volume_eV": -5.55, "least_direct_gap_slope_with_log_volume_eV": -5.55, "hydrostatic_bulk_modulus_GPa": 148}, "structure": {"cell": {"a": 6.814, "c": 12.412}, "sites": [["Y", "8b", 0.1244, 0.3528, 0.385], ["Ge", "8b", 0.0994, 0.1525, 0.8696], ["O", "4a", 0.1959, 0.1959, 0], ["O", "8b", 0.0313, 0.0771, 0.6264], ["O", "8b", 0.0626, 0.6619, 0.3214], ["O", "8b", 0.1431, 0.3152, 0.205]], "relaxed_in": "r²SCAN", "starting_structure": "a measured one from the Crystallography Open Database"}, "ground_state": {"method": "r²SCAN", "program": "dft", "energy_above_hull_meV_per_atom": 8, "band_gap_eV": 4.7, "magnetic_order": "none"}, "notes_on_the_results": {"notes": ["With 2% less and more volume (steps of 0.02 in ln V), and the shape and atoms relaxed, the pressure changes by +3.07 and −2.83 GPa, which is a bulk modulus of 148 GPa. Each 1% of volume changes a by 0.34% and c by 0.33%.", "The r²SCAN gap changes by +111 meV when squeezed and by −111 meV when stretched, so dE/d ln V is −5.55 eV and dE/dP is 37.6 meV per GPa.", "The gap stays direct, so the least direct gap has nearly the same slope.", "The remaining notes are on the crystal's structure and ground state.", "The crystal lies 8 meV per atom above another structure of this formula, one from the Materials Project in space group Fd-3m."]}, "run_times": {"this_property": ["r²SCAN relaxation in a fixed cell, 5 runs (44 atoms, 64 k-points): from 79 s (3 steps) to 4.0 min (6 steps) on 16 vCPUs, summing to 14 min.", "r²SCAN single point with band energies, 3 runs (44 atoms, 16 k-points, bands at 21 k-points): 19 to 47 s each on 16 vCPUs (AMD EPYC), summing to 86 s.", "Together these used 4.1 vCPU-hours."]}}